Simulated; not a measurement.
{"formula": "ZrSeS", "space_group": "P3m1", "property": "formation and cohesive energy", "units": {"formation energy": "eV per atom", "cohesive energy": "eV per atom"}, "notes": ["These energies are for 0 K, without zero-point motion, and without spin–orbit coupling unless their method names it.", "The starting structure is a calculated one from the Materials Project, with 3 atoms in the primitive cell.", "Real crystals have S and Se mixed at random. This is an ordered model, with S on one side of each layer and Se on the other.", "A method without structure_from relaxed the crystal itself. Its time sums all of its runs on this crystal, with any search of magnetic orders. A method with structure_from starts from that ground state, whose runs its time leaves out, and so does one with relaxed_again_from, which then relaxes the crystal by its own method. Runs on elements and free atoms, which many crystals share, are mostly left out too. Machines differ, so like runs' times can differ severalfold. K-points are counted before symmetry."], "caution": "Some of these results are doubtful; see the notes after them.", "calculated": {"the local density approximation": [{"method": "LDA", "program": "our DFT code", "notes": ["Its PAW files were made for PBE, and in tests two programs' LDA formation energies typically differed by 0.01 eV per atom, and by 0.02 in oxides."], "values": {"formation energy": -1.476}, "vCPU_hours": 0.046, "longest_run": "Our DFT code, LDA relaxation (3 atoms, 700 k-points, 4 steps): 8 s on 4 vCPUs (AMD EPYC)"}], "GGAs": [{"method": "BLYP", "program": "our DFT code", "caution": "Some of these results are doubtful; see the notes after them.", "values": {"formation energy": -1.545}, "vCPU_hours": 0.094, "longest_run": "Our DFT code, BLYP relaxation, unconverged (3 atoms, 288 k-points, 30 steps): 50 s on 4 vCPUs (AMD EPYC)"}, {"method": "PBE", "program": "VASP 6.6.1", "values": {"formation energy": -1.462}}, {"method": "PBE", "program": "our DFT code", "values": {"formation energy": -1.465}, "vCPU_hours": 0.046, "longest_run": "Our DFT code, PBE relaxation (3 atoms, 288 k-points, 9 steps): 10 s on 4 vCPUs (AMD EPYC)"}, {"method": "PBEsol", "program": "our DFT code", "values": {"formation energy": -1.464}, "vCPU_hours": 0.044, "longest_run": "Our DFT code, PBEsol relaxation (3 atoms, 288 k-points, 7 steps): 8 s on 4 vCPUs (AMD EPYC)"}, {"method": "PBEsol", "program": "VASP 6.6.1", "values": {"formation energy": -1.459}}, {"method": "revPBE", "program": "our DFT code", "caution": "Some of these results are doubtful; see the notes after them.", "values": {"formation energy": -1.437}, "vCPU_hours": 0.071, "longest_run": "Our DFT code, revPBE relaxation (3 atoms, 288 k-points, 16 steps): 23 s on 4 vCPUs (AMD EPYC)"}, {"method": "RPBE", "program": "our DFT code", "caution": "Some of these results are doubtful; see the notes after them.", "values": {"formation energy": -1.43}, "vCPU_hours": 0.058, "longest_run": "Our DFT code, RPBE relaxation (3 atoms, 288 k-points, 10 steps): 12 s on 4 vCPUs (AMD EPYC)"}], "GGAs with dispersion forces": [{"method": "BEEF-vdW", "program": "VASP 6.6.1", "values": {"formation energy": -1.46}}, {"method": "optB86b-vdW", "program": "VASP 6.6.1", "values": {"formation energy": -1.505}}, {"method": "optB88-vdW", "program": "VASP 6.6.1", "values": {"formation energy": -1.544}}, {"method": "PBE+D3", "program": "our DFT code", "values": {"formation energy": -1.471}, "vCPU_hours": 0.041, "longest_run": "Our DFT code, PBE+D3 relaxation (3 atoms, 700 k-points, 4 steps): 8 s on 4 vCPUs (AMD EPYC)"}, {"method": "rev-vdW-DF2", "program": "VASP 6.6.1", "values": {"formation energy": -1.502}}, {"method": "revPBE+D3", "program": "our DFT code", "values": {"formation energy": -1.482}, "vCPU_hours": 0.062, "longest_run": "Our DFT code, revPBE+D3 relaxation (3 atoms, 700 k-points, 6 steps): 9 s on 4 vCPUs (AMD EPYC)"}, {"method": "rVV10", "program": "VASP 6.6.1", "values": {"formation energy": -1.459}}, {"method": "vdW-DF-cx", "program": "VASP 6.6.1", "values": {"formation energy": -1.491}}, {"method": "vdW-DF2", "program": "VASP 6.6.1", "values": {"formation energy": -1.547}}, {"method": "vdW-DF3-opt2", "program": "VASP 6.6.1", "values": {"formation energy": -1.503}}], "meta-GGAs": [{"method": "LAK", "program": "VASP 6.6.1", "values": {"formation energy": -1.649}}, {"method": "MS2", "program": "VASP 6.6.1", "values": {"formation energy": -1.558}}, {"method": "OFR2", "program": "VASP 6.6.1", "notes": ["In our tests this functional took one or more elements, which it isn't run on, to energies that seem too low by over 0.1 eV per atom. A compound could do the same."], "values": {"formation energy": -1.585}}, {"method": "revTPSS", "program": "VASP 6.6.1", "notes": ["In our tests this functional took one or more elements, which it isn't run on, to energies that seem too low by over 0.1 eV per atom. A compound could do the same."], "values": {"formation energy": -1.504}}, {"method": "r²SCAN", "program": "our DFT code", "values": {"formation energy": -1.685, "cohesive energy": 5.41}, "vCPU_hours": 0.037, "longest_run": "Our DFT code, r²SCAN relaxation (3 atoms, 576 k-points, 5 steps): 9 s on 4 vCPUs (AMD EPYC)", "notes_on_the_results": {"notes": ["Its formation energy is from ω-Zr (space group P6/mmm, lower in r²SCAN than its usual form), trigonal Se (space group P3_121) and orthorhombic S₈ (space group Fddd)."]}}, {"method": "r²SCAN", "program": "VASP 6.6.1", "values": {"formation energy": -1.687, "cohesive energy": 5.4}, "notes_on_the_results": {"notes": ["Its formation energy is from ω-Zr (space group P6/mmm, lower in r²SCAN than its usual form), trigonal Se (space group P3_121) and orthorhombic S₈ (space group Fddd)."]}}, {"method": "r²SCAN", "program": "ABINIT 10.8.3", "values": {"formation energy": -1.694}, "notes_on_the_results": {"notes": ["Its formation energy is from ω-Zr (space group P6/mmm, lower in r²SCAN than its usual form), trigonal Se (space group P3_121) and orthorhombic S₈ (space group Fddd)."]}}, {"method": "r²SCAN+D3", "program": "our DFT code", "values": {"formation energy": -1.684}, "vCPU_hours": 0.063, "longest_run": "Our DFT code, r²SCAN+D3 relaxation (3 atoms, 288 k-points, 7 steps): 10 s on 4 vCPUs (AMD EPYC)"}, {"method": "r²SCAN+D4", "program": "our DFT code", "values": {"formation energy": -1.69}, "vCPU_hours": 0.063, "longest_run": "Our DFT code, r²SCAN+D4 relaxation (3 atoms, 288 k-points, 5 steps): 14 s on 4 vCPUs (Intel Xeon Platinum 8259CL)"}, {"method": "r²SCAN+rVV10", "program": "our DFT code", "values": {"formation energy": -1.682, "cohesive energy": 5.6}, "vCPU_hours": 0.094, "longest_run": "Our DFT code, r²SCAN+rVV10 relaxation (3 atoms, 288 k-points, 7 steps): 17 s on 4 vCPUs (Intel Xeon Platinum 8259CL)", "notes_on_the_results": {"notes": ["Its formation energy is from ω-Zr (space group P6/mmm, lower in r²SCAN+rVV10 than its usual form), trigonal Se (space group P3_121) and orthorhombic S₈ (space group Fddd)."]}}, {"method": "r²SCAN-L", "program": "VASP 6.6.1", "notes": ["In our tests this functional took one or more elements, which it isn't run on, to energies that seem too low by over 0.1 eV per atom. A compound could do the same."], "values": {"formation energy": -1.629}}, {"method": "SCAN", "program": "VASP 6.6.1", "values": {"formation energy": -1.665}}], "hybrid functionals": [{"method": "B3LYP", "program": "our DFT code", "caution": "Some of these results are doubtful; see the notes after them.", "values": {"formation energy": -1.712}, "vCPU_hours": 0.57, "longest_run": "Our DFT code, B3LYP relaxation (3 atoms, 75 k-points, 23 steps): 63 s on 16 vCPUs (Intel Xeon)"}, {"method": "HSE06", "program": "our DFT code", "values": {"formation energy": -1.654}, "vCPU_hours": 0.23, "longest_run": "Our DFT code, r²SCAN relaxation (3 atoms, 576 k-points, 8 steps): 13 s on 4 vCPUs (AMD EPYC)"}, {"method": "HSE06", "program": "VASP 6.6.1", "values": {"formation energy": -1.651}}, {"method": "HSE06+D3", "program": "our DFT code", "values": {"formation energy": -1.644}, "vCPU_hours": 0.3, "longest_run": "Our DFT code, HSE06 single point with band energies (3 atoms, 288 k-points, bands at 2 k-points): 27 s on 16 vCPUs (AMD EPYC)"}, {"method": "HSEsol", "program": "our DFT code", "values": {"formation energy": -1.657}, "vCPU_hours": 0.55, "longest_run": "Our DFT code, HSEsol relaxation (3 atoms, 75 k-points, 9 steps): 80 s on 16 vCPUs (AMD EPYC)"}, {"method": "PBE0", "program": "our DFT code", "values": {"formation energy": -1.663}, "vCPU_hours": 0.25, "longest_run": "Our DFT code, PBE0 relaxation (3 atoms, 75 k-points, 7 steps): 13 s on 16 vCPUs (AMD EPYC)"}, {"method": "r²SCAN0", "program": "our DFT code", "values": {"formation energy": -1.798}, "vCPU_hours": 0.25, "longest_run": "Our DFT code, r²SCAN0 single point with band energies (3 atoms, 243 k-points, bands at 2 k-points): 18 s on 16 vCPUs (AMD EPYC)"}, {"method": "r²SCANh", "program": "our DFT code", "values": {"formation energy": -1.733}, "vCPU_hours": 0.28, "longest_run": "Our DFT code, r²SCANh single point with band energies (3 atoms, 243 k-points, bands at 1 k-point): 21 s on 16 vCPUs (Intel Xeon)"}]}, "without_a_value": [{"methods": ["AM05 in VASP"], "why": "It gave no result. The electrons did not reach self-consistency."}], "notes_on_the_results": {"notes_on_several_methods": [{"methods": ["BLYP", "revPBE", "RPBE", "B3LYP"], "note": "Its relaxation moved far from the starting structure, so its bonding may differ from the real crystal's."}, {"methods": ["BLYP", "revPBE", "RPBE", "B3LYP"], "note": "Its layers, chains or molecules are all but unbound in this functional, so its volume probably depends on where the relaxation stopped."}]}}